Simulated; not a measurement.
{"formula": "Ag2GaAlO4", "space_group": "P-3m1", "property": "point defect", "of": {"defect": "Co on Ga's site"}, "method": {"name": "DD-RSH-CAM supercell at one k-point, with the atoms held where r²SCAN left them after a search in PBEsol, and corrected for its size", "program": "VASP 6.6.1, with our DFT code for the band gap and the permittivities, and pydefect 0.10.1 for the correction", "known_error": "Only four levels of V to Ni in semiconductors were checked, which were 0.5 eV from measured ones on average and up to 1.2."}, "notes": ["Charges from +2 to −2 were calculated, in a supercell of 96 atoms whose images lie 10.2 Å apart. There, at one mean-value k-point, away from Γ, VASP relaxed 20 defect structures with PBEsol, and then, with r²SCAN, the best at each charge that the defect held. A relaxation stops, often at its first step in the second functional, once it is predicted to gain under 4 meV more in the first or 8 meV in the second, and that gain is counted. One that runs out of steps may have up to 50 meV left. The size correction (after Kumagai and Oba) uses a static permittivity of 8.2 to 11.4 by axis.", "Where Co has a partly filled d or f shell, its levels are less sure, since its structures and spins come from semilocal functionals, and a hybrid too can misplace such a shell.", "An electron that might trap itself beside it wasn't sought. Only the nearest neighbours are listed, so longer bonds may be left out.", "In our tests on nine oxides of Zn, Cd or main-group metals, DD-RSH-CAM's gap was always wider than the measured one, by 0.7 eV on average. So this gap may be too wide, and levels may lie nearer one edge or both than is given.", "The remaining notes are on the crystal's structure and ground state.", "r²SCAN puts Cu's and Ag's filled d levels too high, so such a compound's gap is typically 0.8 to 1.5 eV too narrow, and can close."], "caution": "Some of these results are doubtful; see the notes after them.", "structure": {"cell": {"a": 2.931, "c": 12.349}, "sites": [["Ag", "2d", "1/3", "2/3", 0.253], ["Ga", "1a", 0, 0, 0], ["Al", "1b", 0, 0, 0.5], ["O", "2d", "1/3", "2/3", 0.0827], ["O", "2d", "1/3", "2/3", 0.4238]], "relaxed_in": "r²SCAN", "starting_structure": "a calculated one from the Open Quantum Materials Database"}, "values": {"host_band_gap_eV": 3.07, "stable_charges": null, "transition_levels": [{"charges": "+1/0", "above_valence_band_eV": null, "below_conduction_band_eV": null}, {"charges": "0/-1", "above_valence_band_eV": 1.41, "below_conduction_band_eV": 1.66}]}, "ground_state": {"method": "r²SCAN", "program": "our DFT code", "energy_above_hull_meV_per_atom": 8, "magnetic_order": "none"}, "notes_on_the_results": {"notes": ["VASP then ran DD-RSH-CAM on five of the defect's structures and on the perfect cell, with the atoms held. Those are the states that were stable in r²SCAN or might become so, with any other spin that lay lowest in PBEsol but that neither of the two could hold, and the hybrid hasn't tested any other charge. The valence-band top is the perfect cell's highest level, moved by r²SCAN's step from its k-point to the true top, and the gap of 3.1 eV is DD-RSH-CAM's by our DFT code. DD-RSH-CAM's share of exact exchange falls from 100% at short range to 18% at long range, which is the inverse of the crystal's electronic permittivity, and is half way between at 0.3 Å.", "The study in r²SCAN has these doubts. At a charge of +1 no opposite charge draws the hole, and the perfect crystal may trap one about as deeply, as it did in about half of our other such cases. So that charge's energy and levels aren't settled. Whether a charge more positive than 0 is stable isn't known, since that turns on an energy that this method can't give. The hybrid ran only on its structures, so a level beside a charge of +1 isn't settled here either.", "As the Fermi level rises through the gap, the defect's charge seems to go from +1 to 0, then −1. (+1/0) isn't settled, and came out 0.17 eV above the valence-band top and 2.91 eV below the conduction-band bottom. (0/−1) lies 1.41 eV above the valence-band top and 1.66 eV below the conduction-band bottom.", "Counting from the valence-band top, the study from r²SCAN's energies, in HSE06's gap of 2.4 eV, has (+1/0) at 0.21 eV. That puts (+1/0) 2.22 eV below HSE06's conduction-band bottom. That study's energy at a charge of +1 isn't plain r²SCAN's, whose self-interaction tends to spread a carrier. The trapped hole's energy is taken from its orbital, as calculated in the same structure without that carrier. Not all of that study's levels are settled.", "At a charge of 0, it has 6 O at 1.92 Å, where Ga had 6 O at 1.98 Å. At a charge of −1, with three unpaired electrons and 94% of the atoms' spin on one Co, it has 6 O at 2.05 Å, where Ga had 6 O at 1.98 Å. At a charge of +1, with one unpaired electron and 64% of the atoms' spin on one Co, it has 6 O at 1.89 to 1.92 Å, where Ga had 6 O at 1.98 Å.", "These further numbers aren't settled. Another state at a charge of +1 isn't counted, since some of the charge is in a band. If it is counted, then by DD-RSH-CAM's own states, at +1, 0 and −1, (+1/0) lies 0.21 eV above the valence-band top. The energy of so spread a hole depends on the cell. At its one k-point, the perfect crystal's highest filled level lies 0.04 eV below the valence-band top, and the hole gains up to 0.32 eV by exchange with itself."]}, "run_times": {"this_property": ["Our DFT code, r²SCAN DFPT permittivity and Born charges with their ground state (8 atoms, 225 k-points, further k-points of its own for the field's response): 8 s on 16 vCPUs (AMD EPYC).", "Our DFT code, RPA@r²SCAN dielectric matrix at one q-point with its ground state (8 atoms, 9 k-points, 825 empty bands, 150 eV screening cutoff): 5 s on 4 vCPUs (AMD EPYC).", "Our DFT code, DD-RSH-CAM single point (8 atoms, 225 k-points): 31 s on 16 vCPUs (AMD EPYC).", "Our DFT code, DD-RSH-CAM's screened stand-in single point with band energies (8 atoms, 225 k-points, bands at 3 k-points): 51 s on 16 vCPUs (AMD EPYC).", "Our DFT code, r²SCAN single point (8 atoms, 128 k-points): 5 s on 4 vCPUs (AMD EPYC).", "Our DFT code, HSE06 single point with band energies (8 atoms, 225 k-points, bands at 3 k-points): 62 s on 16 vCPUs (AMD EPYC).", "Our DFT code, r²SCAN single point with band energies (8 atoms, 225 k-points, bands at 4 k-points): 7 s on 4 vCPUs (AMD EPYC).", "Our DFT code, r²SCAN DFPT Γ-point phonons, permittivity and Born charges with their ground state (8 atoms, 225 k-points, further k-points of its own for the field's response): 18 s on 16 vCPUs (AMD EPYC).", "pydefect, finite-size charge corrections, 30 runs: 2 to 4 s each on 4 vCPUs, summing to 80 s.", "Its runs, timed or not, include those on the perfect crystal, and the semilocal search for the defect's structures."]}}